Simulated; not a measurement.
{"material": "Y(0001) on YF₃(001) (β-YF₃ structure)", "family": "metal films on oxides and halides", "design": {"metal": "Y(0001)", "substrate": "YF3(001)"}, "interface": "Y(0001) on YF₃(001) (β-YF₃ structure)", "metal_structure": "hcp", "model": "A clean film on a clean face, at 0 K. It is strained to a common cell with at least six of its atoms to a layer, and never to a smaller one or a multiple of that, even where the two lattices match, so it usually meets the face at many different sites. The work of adhesion is the work to part them, or twice the metal's surface energy if that is less. The contact angle follows from it by the Young–Dupré equation.", "method": "r²SCAN+rVV10 with PAW at 450 eV, in the DFT code. The learned potential PET-MAD searched for the face's reconstruction and the film's placing, and DFT relaxed the lowest that it found, with the ceramic's lower half held and the film's outer layers rigid. There is no dipole correction. Each material's crystal and surface energy, and an insulator's band edges, were calculated once beforehand, and aren't among this design's timed runs.", "check_against_measurements": {"summary": "The work of adhesion was compared with published wetting, mostly read at second hand (Harding 1970, Ogino 1973, Li 1992, Gladkikh 2015, and others). Nearly all is of liquid drops, whose works were divided by 0.78, the median ratio of the liquids' measured tensions to the calculated surface energies. On 46 pairs, changes were 0.73 J/m² off, against 0.84 for predicting none, but changes of substrate alone were no better than predicting none, and Fe, Co and Ni on silica came out about 1 J/m² too low. So the least change is supported only for a change of metal. A single contact angle, fitted to all pairs, does better, at 0.60. Pairs that reacted in the laboratory were left out, though some are allowed here, such as Ti on MgO. The angle was not scored, and the height and the barrier are unchecked. Three pairs that were found later, on Y₂O₃ and BaTiO₃, were missed by 0.4 to 0.6 J/m², and leave those figures nearly as they are. Only 16 of the listed crystals were compared, so the rest are unchecked, as are films of Sb, Bi and compounds.", "properties": {"work of adhesion": {"bar": "missed, with an error in a change of 0.73 J/m² where at most 0.45 was allowed, and 73% of signs right where 80% were needed", "least_change_taken_as_resolved": "0.8 J/m²"}}, "failed": {"a work of adhesion's change between two substrates": "an error in a change of 0.68 J/m², against a bar of 0.45 and 0.60 for predicting no change"}}, "warnings": ["To fit the cell, the film is strained by over 7% in one direction, far more than a thick film would hold. The work to part is that strained film's, while the metal's surface energy, which sets the contact angle and caps the work of adhesion, is the unstrained one."], "work_of_adhesion_J_per_m2": 1.25, "work_to_part_J_per_m2": 1.25, "work_to_part_before_sides_relax_J_per_m2": 1.84, "work_to_part_by_PET_MAD_J_per_m2": 1.19, "given_back_as_sides_relax_J_per_m2": {"film": 0.18, "ceramic": 0.41}, "contact_angle_degrees": 88, "metal_surface_energy_J_per_m2": 1.21, "ceramic_surface_energy_mean_of_both_faces_J_per_m2": 1.05, "first_layer_above_highest_ceramic_atom_angstrom": 1.98, "first_layer_to_nearest_ceramic_atom": {"Y–F": {"least_angstrom": 2.23, "mean_angstrom": 2.71, "film_atoms": 11, "film_atoms_near_the_least": 8, "near_means_within_angstrom": 0.35}, "Y–Y": {"least_angstrom": 3.44, "mean_angstrom": 3.69, "film_atoms": 11, "film_atoms_near_the_least": 8, "near_means_within_angstrom": 0.35}}, "in_the_top_angstrom_of_a_cell_of_the_bare_face": "3 F and 1 Y", "area_angstrom2": 130.6, "film_principal_strains": [0.0921, -0.0664], "angle_as_laid_between_film_shortest_in_plane_bond_and_face_shortest_repeat_degrees": 28.2, "k_mesh": [4, 2, 1], "electron_barrier_with_HSE06_edges_eV": 2.66, "ceramic_HSE06_gap_on_its_mesh_eV": 10.32, "barrier_range_over_the_middle_atoms_eV": 1.27, "barrier_definition": "The bulk's HSE06 conduction edge, lined up on the electrostatic potential at the slab's middle atoms, less the slab's r²SCAN+rVV10 Fermi level. The range is the span of those atoms' line-ups. That span is between single sites of a thin, relaxed slab, and isn't the mean's error. In 173 test designs the innermost atoms alone moved the mean by at most about 0.25 eV.", "bulk_HSE06_and_r2SCAN_edges_seconds_on_16_CPUs": 31, "crystals": ["YF₃ is indexed in Pnma, with a = 6.364 Å, b = 6.838 Å, c = 4.347 Å, as DFT relaxed it. It started from the Crystallography Open Database's entry 4124705, which PET-MAD relaxed first."], "structure_relaxed_by_PET_MAD": {"cell_angstrom": [[6.364, 0.0, 0.0], [0.0, 20.515, 0.0], [0.0, 0.0, 30.015]], "elements": ["F", "F", "F", "F", "F", "F", "F", "F", "F", "Y", "Y", "Y", "Y", "Y", "Y", "F", "F", "F", "F", "F", "F", "F", "F", "F", "F", "F", "F", "F", "F", "F", "F", "F", "F", "Y", "Y", "Y", "Y", "Y", "Y", "F", "F", "F", "F", "F", "F", "F", "F", "F", "F", "F", "F", "F", "F", "F", "F", "F", "F", "Y", "Y", "Y", "Y", "Y", "Y", "F", "F", "F", "F", "F", "F", "F", "F", "F", "F", "F", "F", "F", "F", "F", "F", "F", "F", "Y", "Y", "Y", "Y", "Y", "Y", "F", "F", "F", "F", "F", "F", "F", "F", "F", "Y", "Y", "Y", "Y", "Y", "Y", "Y", "Y", "Y", "Y", "Y", "Y", "Y", "Y", "Y", "Y", "Y", "Y", "Y", "Y", "Y", "Y", "Y", "Y", "Y", "Y", "Y", "Y", "Y", "Y", "Y", "Y", "Y", "Y", "Y", "Y", "Y", "Y", "Y", "Y", "Y", "Y", "Y", "Y"], "positions_angstrom": [[2.521, 3.184, 5.501], [2.521, 10.023, 5.501], [2.521, 16.861, 5.501], [2.522, 0.232, 5.5], [2.522, 7.071, 5.5], [2.522, 13.909, 5.5], [0.271, 5.128, 6.167], [0.271, 11.967, 6.167], [0.271, 18.805, 6.167], [3.981, 1.709, 6.3], [3.981, 8.547, 6.3], [3.981, 15.386, 6.3], [2.376, 5.128, 6.665], [2.376, 11.966, 6.665], [2.376, 18.805, 6.665], [6.081, 1.709, 6.825], [6.081, 8.548, 6.825], [6.081, 15.386, 6.825], [4.338, 3.858, 6.897], [4.338, 10.697, 6.897], [4.338, 17.535, 6.897], [4.338, 6.398, 6.897], [4.338, 13.237, 6.897], [4.338, 20.075, 6.897], [1.156, 3.779, 8.04], [1.156, 10.618, 8.04], [1.156, 17.456, 8.04], [1.156, 6.478, 8.039], [1.156, 13.316, 8.039], [1.156, 20.155, 8.039], [3.018, 1.71, 8.199], [3.018, 8.548, 8.199], [3.018, 15.386, 8.199], [5.627, 5.129, 8.245], [5.627, 11.967, 8.245], [5.627, 18.805, 8.245], [0.832, 1.71, 8.853], [0.832, 8.548, 8.853], [0.832, 15.386, 8.853], [3.321, 5.129, 8.955], [3.321, 11.967, 8.955], [3.321, 18.806, 8.955], [5.308, 2.987, 9.094], [5.308, 9.826, 9.094], [5.308, 16.664, 9.094], [5.308, 0.432, 9.094], [5.308, 7.271, 9.094], [5.308, 14.109, 9.094], [2.147, 2.973, 10.293], [2.145, 9.82, 10.258], [2.195, 16.638, 10.314], [2.179, 0.431, 10.28], [2.138, 7.274, 10.28], [2.142, 14.143, 10.325], [0.195, 5.135, 10.443], [0.179, 12.0, 10.44], [0.23, 18.769, 10.456], [4.041, 1.718, 10.532], [4.024, 8.538, 10.536], [4.077, 15.377, 10.526], [2.397, 5.135, 10.975], [2.392, 11.943, 10.906], [2.454, 18.807, 10.965], [6.192, 1.682, 11.208], [6.19, 8.582, 11.197], [6.259, 15.404, 11.139], [4.272, 3.841, 11.435], [4.219, 10.714, 11.481], [4.319, 17.479, 11.46], [4.275, 6.418, 11.39], [4.223, 13.227, 11.412], [4.313, 20.065, 11.474], [1.201, 3.884, 12.518], [1.246, 10.731, 12.532], [1.331, 17.538, 12.544], [1.187, 6.398, 12.55], [1.365, 13.167, 12.57], [1.289, 20.038, 12.515], [3.089, 1.712, 12.586], [2.994, 8.551, 12.53], [3.282, 15.339, 12.718], [5.614, 5.155, 12.729], [5.69, 12.017, 12.649], [5.727, 18.748, 12.716], [1.007, 1.711, 13.096], [0.935, 8.574, 13.134], [1.131, 15.35, 13.029], [3.517, 5.206, 13.63], [3.995, 12.3, 14.184], [3.786, 18.686, 13.777], [5.604, 3.107, 13.828], [5.487, 10.066, 13.75], [5.86, 16.687, 13.981], [5.763, 0.203, 13.913], [5.483, 7.262, 13.714], [5.616, 14.145, 13.478], [7.708, 12.843, 16.079], [4.836, 10.908, 15.864], [8.31, 9.018, 16.506], [6.973, 16.621, 16.192], [4.207, 14.624, 15.289], [6.471, 20.393, 16.126], [9.795, 18.583, 15.936], [6.076, 23.988, 16.063], [9.23, 22.32, 16.254], [5.546, 27.687, 16.006], [8.827, 26.025, 15.587], [8.54, 14.947, 18.73], [5.475, 13.311, 18.547], [9.09, 11.287, 18.828], [7.84, 18.72, 18.856], [4.85, 16.964, 18.719], [7.266, 22.456, 18.938], [4.299, 20.667, 18.784], [6.856, 26.203, 18.788], [10.158, 24.433, 18.708], [6.058, 9.523, 18.865], [9.727, 27.964, 18.878], [7.726, 12.958, 21.673], [4.833, 11.093, 21.673], [8.305, 9.228, 21.673], [7.148, 16.688, 21.673], [4.255, 14.823, 21.673], [6.569, 20.418, 21.673], [10.041, 18.553, 21.673], [5.991, 24.148, 21.673], [9.462, 22.283, 21.673], [5.412, 27.878, 21.673], [8.884, 26.013, 21.673], [8.498, 14.823, 24.515], [5.605, 12.958, 24.515], [9.076, 11.093, 24.515], [7.919, 18.553, 24.515], [5.026, 16.688, 24.515], [7.341, 22.283, 24.515], [4.448, 20.418, 24.515], [6.762, 26.013, 24.515], [10.234, 24.148, 24.515], [6.183, 9.228, 24.515], [9.655, 27.878, 24.515]]}, "structure_relaxed_by_DFT": {"cell_angstrom": [[6.364, 0.0, 0.0], [0.0, 20.515, 0.0], [0.0, 0.0, 30.015]], "elements": ["F", "F", "F", "F", "F", "F", "F", "F", "F", "Y", "Y", "Y", "Y", "Y", "Y", "F", "F", "F", "F", "F", "F", "F", "F", "F", "F", "F", "F", "F", "F", "F", "F", "F", "F", "Y", "Y", "Y", "Y", "Y", "Y", "F", "F", "F", "F", "F", "F", "F", "F", "F", "F", "F", "F", "F", "F", "F", "F", "F", "F", "Y", "Y", "Y", "Y", "Y", "Y", "F", "F", "F", "F", "F", "F", "F", "F", "F", "F", "F", "F", "F", "F", "F", "F", "F", "F", "Y", "Y", "Y", "Y", "Y", "Y", "F", "F", "F", "F", "F", "F", "F", "F", "F", "Y", "Y", "Y", "Y", "Y", "Y", "Y", "Y", "Y", "Y", "Y", "Y", "Y", "Y", "Y", "Y", "Y", "Y", "Y", "Y", "Y", "Y", "Y", "Y", "Y", "Y", "Y", "Y", "Y", "Y", "Y", "Y", "Y", "Y", "Y", "Y", "Y", "Y", "Y", "Y", "Y", "Y", "Y", "Y"], "positions_angstrom": [[2.521, 3.184, 5.501], [2.521, 10.023, 5.501], [2.521, 16.861, 5.501], [2.522, 0.232, 5.5], [2.522, 7.071, 5.5], [2.522, 13.909, 5.5], [0.271, 5.128, 6.167], [0.271, 11.967, 6.167], [0.271, 18.805, 6.167], [3.981, 1.709, 6.3], [3.981, 8.547, 6.3], [3.981, 15.386, 6.3], [2.376, 5.128, 6.665], [2.376, 11.966, 6.665], [2.376, 18.805, 6.665], [6.081, 1.709, 6.825], [6.081, 8.548, 6.825], [6.081, 15.386, 6.825], [4.338, 3.858, 6.897], [4.338, 10.697, 6.897], [4.338, 17.535, 6.897], [4.338, 6.398, 6.897], [4.338, 13.237, 6.897], [4.338, 20.075, 6.897], [1.156, 3.779, 8.04], [1.156, 10.618, 8.04], [1.156, 17.456, 8.04], [1.156, 6.478, 8.039], [1.156, 13.316, 8.039], [1.156, 20.155, 8.039], [3.018, 1.71, 8.199], [3.018, 8.548, 8.199], [3.018, 15.386, 8.199], [5.627, 5.129, 8.245], [5.627, 11.967, 8.245], [5.627, 18.805, 8.245], [0.832, 1.71, 8.853], [0.832, 8.548, 8.853], [0.832, 15.386, 8.853], [3.321, 5.129, 8.955], [3.321, 11.967, 8.955], [3.321, 18.806, 8.955], [5.308, 2.987, 9.094], [5.308, 9.826, 9.094], [5.308, 16.664, 9.094], [5.308, 0.432, 9.094], [5.308, 7.271, 9.094], [5.308, 14.109, 9.094], [2.157, 2.979, 10.262], [2.159, 9.831, 10.214], [2.221, 16.628, 10.307], [2.177, 0.422, 10.263], [2.152, 7.267, 10.243], [2.163, 14.126, 10.283], [0.23, 5.147, 10.367], [0.225, 12.001, 10.368], [0.312, 18.769, 10.298], [4.036, 1.697, 10.54], [4.031, 8.534, 10.548], [4.084, 15.374, 10.544], [2.42, 5.137, 11.026], [2.417, 11.946, 10.95], [2.443, 18.798, 11.053], [6.207, 1.709, 11.124], [6.222, 8.583, 11.148], [6.3, 15.373, 11.082], [4.301, 3.827, 11.347], [4.237, 10.697, 11.374], [4.352, 17.433, 11.42], [4.305, 6.423, 11.309], [4.254, 13.206, 11.288], [4.325, 20.065, 11.404], [1.16, 3.886, 12.45], [1.23, 10.714, 12.461], [1.142, 17.483, 12.466], [1.159, 6.412, 12.515], [1.351, 13.176, 12.551], [1.163, 20.029, 12.45], [3.055, 1.696, 12.532], [2.963, 8.553, 12.464], [3.208, 15.253, 12.714], [5.596, 5.15, 12.684], [5.691, 11.97, 12.579], [5.612, 18.754, 12.833], [0.967, 1.714, 13.063], [0.919, 8.594, 13.187], [1.044, 15.348, 13.091], [3.384, 5.175, 13.324], [3.754, 12.204, 13.776], [3.401, 18.67, 13.412], [5.532, 3.103, 13.718], [5.38, 9.979, 13.561], [5.596, 16.525, 13.86], [5.599, 0.33, 13.76], [5.424, 7.271, 13.599], [5.537, 14.115, 13.226], [7.445, 12.348, 16.029], [4.436, 10.751, 15.544], [8.124, 8.738, 16.658], [6.294, 17.01, 16.062], [4.163, 14.382, 14.958], [6.1, 20.419, 15.946], [9.411, 18.477, 15.616], [5.905, 23.984, 15.947], [8.97, 22.243, 16.315], [5.264, 27.653, 15.846], [8.722, 25.869, 15.311], [8.479, 15.186, 17.96], [5.369, 13.651, 18.321], [9.151, 11.485, 18.69], [7.71, 19.0, 18.73], [4.59, 17.238, 18.805], [7.088, 22.684, 18.919], [4.252, 20.776, 18.737], [6.835, 26.406, 18.65], [10.047, 24.667, 18.548], [5.938, 9.951, 18.644], [9.925, 28.128, 18.859], [7.714, 13.206, 21.516], [4.821, 11.341, 21.516], [8.292, 9.476, 21.516], [7.135, 16.936, 21.516], [4.242, 15.071, 21.516], [6.556, 20.666, 21.516], [10.028, 18.801, 21.516], [5.978, 24.396, 21.516], [9.449, 22.531, 21.516], [5.399, 28.126, 21.516], [8.871, 26.261, 21.516], [8.485, 15.071, 24.358], [5.592, 13.206, 24.358], [9.064, 11.341, 24.358], [7.906, 18.801, 24.358], [5.014, 16.936, 24.358], [7.328, 22.531, 24.358], [4.435, 20.666, 24.358], [6.749, 26.261, 24.358], [10.221, 24.396, 24.358], [6.171, 9.476, 24.358], [9.642, 28.126, 24.358]]}, "run_times": ["search of a film's placings with PET-MAD (140 atoms): 109 s on 16 vCPUs (Intel Xeon).", "r²SCAN+rVV10 relaxation of a slab, 5 runs (44 to 140 atoms): 119 to 1,363 s each on 16 vCPUs (AMD EPYC, Intel Xeon).", "r²SCAN+rVV10 levels of a slab (140 atoms): 108 s on 16 vCPUs (AMD EPYC)."]}